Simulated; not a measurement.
{"formula": "MgCd2ZnTe4", "space_group": "I-4", "property": "point defect", "of": {"defect": "Li on Mg's site"}, "method": {"name": "HSE06 supercell at one k-point, with the atoms held where r²SCAN+rVV10 left them after a search in PBEsol, and corrected for its size", "program": "VASP 6.6.1, with our DFT code for the band gap and the permittivities, and pydefect 0.10.1 for the correction", "known_error": "Only two deep acceptors' levels were checked, which were 0.06 and 0.13 eV deeper than measured."}, "notes": ["Charges from +1 to −1 were calculated, in a supercell of 48 atoms whose images lie 11.9 Å apart. There, at one mean-value k-point, away from Γ, VASP relaxed seven defect structures with PBEsol, and then, with r²SCAN+rVV10, the best at each charge that the defect held. A relaxation stops, often at its first step in the second functional, once it is predicted to gain under 4 meV more in the first or 8 meV in the second, and that gain is counted. One that runs out of steps may have up to 50 meV left. The size correction (after Kumagai and Oba) uses a static permittivity of 9.5 to 9.6 by axis.", "This Li has no valence electron left to give once the defect's charge is −1, so at +1 the further holes are on the host's atoms, some of which may have formed a new bond. Only the nearest neighbours are listed, so longer bonds may be left out.", "The remaining notes are on the crystal's structure and ground state.", "The gap in r²SCAN+rVV10 is typically 20 to 30% too narrow, by our tests.", "With spin–orbit coupling a gap in r²SCAN+rVV10 is usually too narrow, so it needn't be nearer the real one than the gap without."], "caution": "Some of these results are doubtful; see the notes after them.", "structure": {"cell": {"a": 6.387, "c": 12.766}, "sites": [["Mg", "2a", 0, 0, 0], ["Cd", "2b", 0, 0, 0.5], ["Cd", "2c", 0, 0.5, 0.25], ["Zn", "2d", 0, 0.5, 0.75], ["Te", "8g", 0.2345, 0.2593, 0.8711]], "relaxed_in": "r²SCAN+rVV10", "starting_structure": "a calculated one from the Open Quantum Materials Database"}, "values": {"host_band_gap_eV": 2.14, "stable_charges": [1, -1], "further_charges_may_be_stable": true, "transition_levels": [{"charges": "+1/-1", "above_valence_band_eV": 0.14, "below_conduction_band_eV": 2.01}]}, "ground_state": {"method": "r²SCAN+rVV10", "program": "our DFT code", "energy_above_hull_meV_per_atom": 8, "magnetic_order": "none"}, "notes_on_the_results": {"notes": ["VASP then ran HSE06 on three of the defect's structures and on the perfect cell, with the atoms held. Those are the states that were stable in r²SCAN or might become so, and the hybrid hasn't tested any other charge. The valence-band top is the perfect cell's highest level, moved by r²SCAN's step from its k-point to the true top, and the gap of 2.1 eV is HSE06's by our DFT code. These values leave out spin–orbit coupling, which narrows the ground state's gap by 0.26 eV.", "As the Fermi level rises through the gap, the defect's charge goes from +1 to −1. (+1/−1) lies 0.14 eV above the valence-band top and 2.01 eV below the conduction-band bottom. It takes more than one electron at once, but there the charge 0 lies 0.04 eV higher by a hydrogen-like estimate, so near that a negative U isn't shown.", "Counting from the valence-band top, the study from r²SCAN+rVV10's energies, in the same gap, has (0/−1) shallow, about 0.1 eV from the valence-band top by a hydrogen-like model.", "At a charge of −1, it has 4 Te at 2.70 Å, where Mg had 4 Te at 2.77 Å. At a charge of +1, it has 4 Te at 2.59 to 2.77 Å, where Mg had 4 Te at 2.77 Å, and lies 0.5 Å off the site, and 2 Te atoms have moved 0.8 Å off their sites.", "In HSE06 some of the charge is in a band at a charge of 0, so that state is left out.", "These further numbers aren't settled. A state at a charge of 0 isn't counted, since some of the charge is in a band. If it is counted, then by HSE06's own states, at +1, 0 and −1, (+1/0) lies 0.04 eV above the valence-band top, and (0/−1) lies 0.23 eV above the valence-band top. The energy of so spread a hole depends on the cell. At its one k-point, the perfect crystal's highest filled level lies 0.10 eV below the valence-band top, and the hole gains up to 0.08 eV by exchange with itself.", "A charge of 0 came out stable in r²SCAN, and here its energy is only an estimate, so the level that skips it may be false."]}, "run_times": {"this_property": ["Our DFT code, r²SCAN single point, 2 runs (8 atoms): 14 s (128 k-points) and 20 s (32 k-points) on 4 vCPUs.", "Our DFT code, r²SCAN single point with band energies (8 atoms, 32 k-points, bands at 49 k-points): 5 s on 16 vCPUs (AMD EPYC).", "Our DFT code, r²SCAN single point with band energies, 2 runs (8 atoms): 6 s (75 k-points, bands at 4 k-points) and 12 s (32 k-points, bands at 13 k-points) on 4 vCPUs.", "Our DFT code, HSE06 single point with band energies (8 atoms, 32 k-points, bands at 1 k-point): 43 s on 16 vCPUs (Intel Xeon).", "Our DFT code, r²SCAN DFPT Γ-point phonons, permittivity and Born charges with their ground state (8 atoms, 75 k-points, 7×7×7 k-mesh for the density and further k-points of its own for the field's response): 3.4 min on 4 vCPUs (Intel Xeon 6975P-C).", "pydefect, finite-size charge corrections, 8 runs: 1 to 2 s each on 4 vCPUs (Intel Xeon), summing to 15 s.", "Its runs, timed or not, include those on the perfect crystal, and the semilocal search for the defect's structures."]}}